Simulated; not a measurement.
{"formula": "SrCaHfSnO6", "space_group": "F-43m", "property": "relaxed structure and formation energy", "method": {"name": "r²SCAN", "program": "dft", "known_error": "On oxides and halides in our tests, it missed measured formation enthalpies by 0.07 eV per atom and volumes by 1% on average. Its competing phases and elements may have used any of our builds. Put on one zero, their energies agreed within 0.13 meV per atom in nine of ten, but about one magnetic run in fifty ended in another state."}, "notes": ["A learned potential took the relaxation's first steps, and DFT finished it. No distortion of lower symmetry was looked for, except any that an order of spins or orbitals brings, so the crystal may be unstable against one.", "The values with spin–orbit coupling rest on a further run, with no atom moved. All the others leave it out.", "The hull is built from a list of measured and predicted phases of these elements, in the same method. Most of those were relaxed by a learned potential and then loosely by DFT, which in a few left the potential's cell as it was.", "In our tests the cohesive energies of 22 transition metals missed by 0.4 eV per atom on average, and a compound carries its elements' errors in proportion.", "Our list of phases has no other structure of this formula, so none was compared.", "The relaxed crystal is itself among the listed phases, one from the Materials Project.", "The gap in r²SCAN is typically 20 to 30% too narrow, by our tests."], "values": {"formation_energy_eV_per_atom": -2.984, "energy_above_hull_meV_per_atom": 96, "cohesive_energy_eV_per_atom": 6.04, "band_gap_eV": 4.67, "gap_is_direct": true, "least_direct_gap_eV": 4.67, "density_g_per_cm3": 6.42, "volume_Å3_per_atom": 13.46, "magnetic_order": "none", "formation_energy_with_spin_orbit_eV_per_atom": -2.981, "band_gap_with_spin_orbit_eV": 4.66, "least_direct_gap_with_spin_orbit_eV": 4.66, "dimensions_of_bonding": 3, "is_polar": false, "nearest_neighbours_Å": {"Sn–O": 2.02, "Hf–O": 2.04, "Ca–O": 2.88, "Sr–O": 2.88}, "neighbours": {"Sr": "12 O at 2.88 Å [SrO₁₂ cuboctahedron]", "Ca": "12 O at 2.88 Å [CaO₁₂ cuboctahedron]", "Hf": "6 O at 2.04 Å [HfO₆ octahedron]", "Sn": "6 O at 2.02 Å [SnO₆ octahedron]", "O": "1 Sn at 2.02 Å, 1 Hf at 2.04 Å (Sn–O–Hf 180°), 2 Ca at 2.88 Å and 2 Sr at 2.88 Å"}, "shortest_distances_of_other_pairs_Å": {"Sr–Hf": 3.52, "Sr–Sn": 3.52, "Ca–Hf": 3.52, "Ca–Sn": 3.52}, "lowest_mixture_of_other_formulas": [{"formula": "Ca2HfSnO6", "space_group": "P2_1/c", "share_of_atoms": 0.5, "formation_energy_eV_per_atom": -3.082, "structure_is_from": "our own calculations"}, {"formula": "Sr2HfSnO6", "space_group": "P2_1/c", "share_of_atoms": 0.5, "formation_energy_eV_per_atom": -3.079, "structure_is_from": "Alexandria"}], "energy_above_that_mixture_meV_per_atom": 96}, "structure": {"cell": {"a": 8.136}, "sites": [["Sr", "4a", 0, 0, 0], ["Ca", "4b", 0.5, 0.5, 0.5], ["Hf", "4c", 0.25, 0.25, 0.25], ["Sn", "4d", 0.75, 0.75, 0.75], ["O", "24g", 0.5012, 0.25, 0.25]], "relaxed_in": "r²SCAN", "before_relaxation": {"source": "a calculated one from the Alexandria database", "space_group": "F-43m", "cell": {"a": 8.206}, "sites": [["Sr", "4a", 0, 0, 0], ["Ca", "4b", 0.5, 0.5, 0.5], ["Hf", "4c", 0.25, 0.25, 0.25], ["Sn", "4d", 0.75, 0.75, 0.75], ["O", "24g", 0.5002, 0.25, 0.25]]}}, "notes_on_the_results": {"notes": ["Through its 12 O, Sr shares faces with 6 Ca, 4 Hf and 4 Sn, and corners with 12 Sr. Through its 12 O, Ca shares faces with 6 Sr, 4 Hf and 4 Sn, and corners with 12 Ca. Through its 6 O, Hf shares faces with 4 Sr and 4 Ca, and corners with 6 Sn. Through its 6 O, Sn shares faces with 4 Sr and 4 Ca, and corners with 6 Hf.", "The formation energy is relative to fcc Sr (ferromagnetic in r²SCAN, unlike the real metal; the moments lower that metal by about 8 meV per Sr atom), fcc Ca, hcp Hf, grey Sn and O₂ molecules.", "No moments survive from a start with parallel spins.", "The band gap is direct, at Γ."]}, "run_times": {"relaxation_and_ground_state": ["The learned potential PET-MAD, first guess at the structure, which DFT may not use (10 atoms): 18 s on 4 vCPUs (AMD EPYC).", "r²SCAN single point, 3 runs (10 atoms): from 6 s (4×4×4 k-mesh) to 12 s (7×7×7 k-mesh) on 4 vCPUs (AMD EPYC), summing to 26 s.", "r²SCAN relaxation (10 atoms, 4×4×4 k-mesh, 5 steps): 10 s on 4 vCPUs (AMD EPYC).", "r²SCAN single point with band energies, 2 runs (10 atoms, 4×4×4 k-mesh): 6 s (bands at 2 k-points) and 14 s (bands at 32 k-points) on 4 vCPUs (AMD EPYC).", "r²SCAN+SOC single point with band energies (10 atoms, 4×4×4 k-mesh, bands at 8 k-points): 14 s on 4 vCPUs (AMD EPYC).", "Together these used 5.9 vCPU-minutes."]}}